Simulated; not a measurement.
{"formula": "MgCo4P12O36", "space_group": "P1", "property": "orbital make-up of the electronic states", "method": {"name": "r²SCAN+U (U = 2.3 eV on Co), with Löwdin's projections of the states", "program": "our DFT code", "known_error": "In our tests on eleven compounds of Cr to Ni, VASP's U, which acts on other orbitals than our DFT code's, gave the d states 1 to 9 points more of the valence edge, in one made the lowest empty state another band's, and moved the d states' centre up by up to 0.4 eV and the anion's p down by up to 0.6 in the five where those were compared, while another choice of orbitals often changes a share by 10 to 60% of itself."}, "notes": ["Our DFT code projects the states on free atoms' orbitals, made orthogonal by Löwdin's method, and our own script averages over energy, so counts and shares are approximate.", "A shell's centre is the mean energy of the middle 80% of its filled states, over all its element's atoms, and its marks are the means around their 10% and 90% points. Its count includes its share of the bonds, so a formally empty shell has one too.", "Energies are from the valence-band top, and states are counted down to −12 eV. A shell may have gaps between its marks, so its centre is a mean and needn't be a level. Weight in a distant band can pull a mark far out, and the centre too.", "The U lowers the filled states of the shell that it acts on and raises the empty ones, so these figures depend on its size.", "The shares of the highest filled and the lowest empty state are means over any states that are degenerate with them. Those within 0.3 eV can differ, since a flatter band nearby can outweigh that state.", "The rest of the states lies in shells that aren't named, such as most elements' outer s, or in no orbital, as between the atoms. Most metals' empty p shells aren't projected on, so their neighbours' counts and shares take in part of that weight.", "The remaining notes are on the crystal's structure and ground state.", "In our tests on oxides, the gap in r²SCAN with a U missed measured ones by 0.5 eV on average, and was about as often too wide as too narrow.", "r²SCAN+U can choose the wrong magnetic order, or give one to a crystal that really has none."], "caution": "Some of these results are doubtful; see the notes after them.", "structure": {"cell": {"a": 8.509, "b": 8.565, "c": 8.713, "alpha": 90.8, "beta": 91.74, "gamma": 90.74}, "sites": [["Mg", "1a", 0, -0.004, 0.0042], ["Co", "1a", 0.1163, 0.7317, 0.3192], ["Co", "1a", 0.358, 0.4486, 0.8091], ["Co", "1a", 0.6178, 0.9429, 0.5925], ["Co", "1a", 0.8416, 0.2487, 0.1311], ["P", "1a", 0.0366, 0.2611, 0.7608], ["P", "1a", 0.1717, 0.0976, 0.2907], ["P", "1a", 0.1966, 0.7961, 0.8916], ["P", "1a", 0.2813, 0.4085, 0.4053], ["P", "1a", 0.3184, 0.0845, 0.7407], ["P", "1a", 0.4516, 0.9077, 0.2676], ["P", "1a", 0.5115, 0.4122, 0.1487], ["P", "1a", 0.6579, 0.579, 0.6499], ["P", "1a", 0.6668, 0.8923, -0.0004], ["P", "1a", 0.776, 0.2817, 0.5211], ["P", "1a", 0.7937, 0.6062, 0.1398], ["P", "1a", 0.9413, 0.7645, 0.6446], ["O", "1a", 0.0279, 0.8268, 0.803], ["O", "1a", 0.0606, 0.6969, 0.5467], ["O", "1a", 0.08, 0.1575, 0.1516], ["O", "1a", 0.0966, 0.9644, 0.3678], ["O", "1a", 0.1366, 0.3959, 0.8192], ["O", "1a", 0.1403, 0.8041, 0.0533], ["O", "1a", 0.1465, 0.1333, 0.6825], ["O", "1a", 0.1678, 0.5042, 0.3177], ["O", "1a", 0.2081, 0.2338, 0.4077], ["O", "1a", 0.2731, 0.9678, 0.8758], ["O", "1a", 0.2928, 0.6762, 0.8207], ["O", "1a", 0.332, 0.4435, 0.5672], ["O", "1a", 0.3414, 0.0545, 0.2306], ["O", "1a", 0.3566, 0.7712, 0.3118], ["O", "1a", 0.3888, 0.4681, 0.0355], ["O", "1a", 0.3937, 0.9966, 0.6142], ["O", "1a", 0.4002, 0.2213, 0.815], ["O", "1a", 0.4357, 0.379, 0.3094], ["O", "1a", 0.5148, 0.879, 0.0977], ["O", "1a", 0.5749, 0.5053, 0.7812], ["O", "1a", 0.5882, 0.9617, 0.3686], ["O", "1a", 0.5814, 0.7141, 0.5735], ["O", "1a", 0.6061, 0.2755, 0.1043], ["O", "1a", 0.6218, 0.9233, 0.8374], ["O", "1a", 0.6254, 0.5562, 0.2011], ["O", "1a", 0.6767, 0.169, 0.6055], ["O", "1a", 0.6954, 0.4501, 0.525], ["O", "1a", 0.7411, 0.7228, 0.0037], ["O", "1a", 0.7872, 0.0003, 0.0784], ["O", "1a", 0.8232, 0.2521, 0.3623], ["O", "1a", 0.8295, 0.6309, 0.7121], ["O", "1a", 0.8409, 0.8977, 0.5936], ["O", "1a", 0.8699, 0.4701, 0.0652], ["O", "1a", 0.8801, 0.6969, 0.2623], ["O", "1a", 0.9345, 0.3199, 0.6219], ["O", "1a", 0.9403, 0.1769, 0.8749]], "relaxed_in": "r²SCAN+U (U = 2.3 eV on Co)", "starting_structure": "a calculated one from the Materials Project"}, "values": {"filled_shells": {"Co 3d": {"electrons_per_atom": 6.9, "centre_eV": -4.26, "lower_mark_eV": -8.1, "upper_mark_eV": -0.8}, "P 3p": {"electrons_per_atom": 1.0, "centre_eV": -6.75, "lower_mark_eV": -10.5, "upper_mark_eV": -3.0}, "O 2p": {"electrons_per_atom": 4.9, "centre_eV": -4.28, "lower_mark_eV": -8.1, "upper_mark_eV": -1.8}}, "shares_within_0.3_eV_of_the_valence_band_top_percent": {"Co 3d": 80, "O 2p": 18, "P 3p": 1, "the rest": 1}, "shares_within_0.3_eV_of_the_conduction_band_bottom_percent": {"Co 3d": 83, "O 2p": 15, "P 3p": 1, "the rest": 1}, "shares_of_the_highest_filled_state_percent": {"Co 3d": 78, "O 2p": 20, "P 3p": 1, "the rest": 1}, "shares_of_the_lowest_empty_state_percent": {"Co 3d": 80, "O 2p": 18, "P 3p": 1, "the rest": 2}}, "ground_state": {"method": "r²SCAN+U", "program": "our DFT code", "energy_above_hull_meV_per_atom": 60, "magnetic_order": "ferrimagnetic", "kind_of_order_is_decided_in_this_method": false}, "notes_on_the_results": {"notes": ["What a shell has below the lowest energy that is counted, as in the 2s bands of N, O and F, is left out, so its count can be short. That limit may run through a band here, so the marks and centres of P 3p may depend on it.", "The remaining notes are on the crystal's structure and ground state.", "The magnetic order is undecided, since the lowest states are too close to rank with confidence. Its opposed Co moments are equal, as in an antiferromagnet, and it counts as ferrimagnetic only because no symmetry relates their sites.", "The electrons with a U may settle in several states, and this is the lowest that a search found in this cell."]}, "run_times": {"this_property": ["Our DFT code, r²SCAN+U single point with density of states (53 atoms, 4×4×4 k-mesh, 7×7×7 k-mesh for the density of states, spin-polarised): 34 min on 16 vCPUs (Intel Xeon)."]}}